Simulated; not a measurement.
{"formula": "BiPd2Se3", "space_group": "P-3m1", "property": "band gap", "method": {"name": "HSE06, without phonons or spin–orbit coupling, but for the values that name the coupling", "program": "dft", "known_error": "In our tests HSE06 closed several narrow gaps, of up to 0.3 eV, and an optical one of 0.75 eV. A zero can also be false where the real crystal has a lower symmetry."}, "notes": ["The calculation keeps the crystal's symmetry, so it could miss a gap that needs orbitals or charges to order, or atoms to pair."], "structure": {"cell": {"a": 7.717, "c": 5.196}, "sites": [["Bi", "2d", "1/3", "2/3", 0.3674], ["Pd", "1a", 0, 0, 0], ["Pd", "3e", 0.5, 0, 0], ["Se", "6i", 0.1755, 0.8245, 0.7622]], "relaxed_in": "r²SCAN", "starting_structure": "a guess, made by putting other elements into a known structure and scaling its cell"}, "values": {"band_gap_eV": 0.0, "band_gap_with_spin_orbit_eV": 0.0}, "ground_state": {"method": "r²SCAN", "program": "dft", "energy_above_hull_meV_per_atom": 59, "band_gap_eV": 0.0, "band_gap_with_spin_orbit_eV": 0.0, "magnetic_order": "none"}, "notes_on_the_results": {"notes": ["When HSE06 is made self-consistent with spin–orbit coupling, there is still no gap."]}, "run_times": {"this_property": ["HSE06 single point with band energies (12 atoms, 72 k-points, bands at 6 k-points): 2.1 min on 16 vCPUs (Intel Xeon).", "HSE06 single point (12 atoms, 72 k-points): 20 s on 16 vCPUs (AMD EPYC).", "r²SCAN+SOC single point with band energies (12 atoms, 144 k-points, with a search for the band edges over many further k-points): 13 s on 16 vCPUs (AMD EPYC).", "HSE06+SOC single point with band energies (12 atoms, 72 k-points, bands at 3 k-points): 5.7 min on 32 vCPUs (Intel Xeon).", "Together these used 3.7 vCPU-hours."]}}